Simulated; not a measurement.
{"material": "amorphous Al₃O₃N", "defect": "H in place of O", "method": "These results are calculated by density functional theory, in the hybrid HSE06 unless a key names another functional. The film is modelled by 6 periodic cells, with no surface, which were chosen from 12 for a low energy and a wide gap. First the learned potential PET-MAD-S 1.6 quenched them from the melt at about 60 K/ps, with springs to keep hot anions from pairing. r²SCAN then aged each by keeping whichever of over 100 local disturbances lowered it, and r²SCAN+rVV10 relaxed it to zero stress. Plain r²SCAN then relaxed its atoms once more. Each site is a random O atom of a cell. The film only relaxes about the defect, and isn't melted or annealed with it, so an impurity that was there during growth may be bonded otherwise. Our plane-wave PAW DFT code relaxed each charge at fixed volume and spin, first in r²SCAN (500 eV) from distorted starts and from the neighbouring charges' structures, and then in HSE06 (450 eV) from the best of those, at the k-point (¼, ¼, ¼), with Γ too for the band edges. Spin–orbit coupling and zero-point motion are left out. Charged cells have Kumagai and Oba's correction, and vertical levels that of Gake et al., both in our own code, with the film's dielectric constants from perturbation theory in r²SCAN, at Γ in one to three of its cells.", "known_error": "In our tests, mostly on vacancies, H and main-group guests in oxides and nitrides, a site's thermodynamic level in HSE06 moved by 0.05 eV in VASP at the same structures (root mean square), by 0.2 in a cell four times as large, and by 0.2 with 60% more starts, which moved a mean of six sites by 0.1. Most hardly moved, and a few by 1 eV or more. Those starts moved HSE06's vertical levels by 0.4 eV, and formation energies in both HSE06 and r²SCAN by 0.2, apart from two sites in Si₃N₄. Where we compared them, HSE06's gaps of such cells lay from about 1.5 eV under measured ones (SiO₂ and AlN) to about 1 over (Nb₂O₅), so whether a level near an edge is in a real film's gap isn't settled.", "check_against_measurements": "We found no measured level of an identified defect in an amorphous nitride. In HSE06, eleven vertical levels in amorphous oxides were 0.9 eV from measured absorption, photoemission and detrapping energies (root mean square), which misses our bar of 0.6, though an absorption also has the attraction that these leave out. The error in a change was 1.2 eV, against 2.1 for predicting none. HSE06's thermodynamic levels in two silicate glasses failed against redox potentials in melts: under 80% of pairs were in order, and changes were worse than predicting none. A melt compensates each charge and these cells don't, and the errors follow the defect's charge, by about 1 eV for each unit.", "definitions": "A level is the Fermi level at which two relaxed charges are equal in energy, whatever barrier lies between them. A vertical level keeps the atoms of its first charge, and has no attraction between electron and hole. Each method's edges are its own highest filled and lowest empty levels of the same cell with nothing added. They can be tail states, and they and the film's own traps can lie on the miscoordinated atoms that a fast quench leaves. U is the level at which a charge gains an electron less that at which it loses one. It is given only at sites where every carrier is on or beside the defect, so its mean needn't be the difference of the mean levels. A carrier counts as spread if under about half of it lies in a sphere of 15 atoms' volume. So small a cell can't hold a shallow, hydrogen-like state. A state with no unpaired electron is spin-restricted. Each method has its own state of each charge, which is the lowest that it found, except that one with a spread carrier has to be 0.7 eV lower to count, and one with a carrier trapped elsewhere 0.5 eV. Charges that weren't tried can be lower, as the film itself can trap further carriers. A bond is any contact within 0.45 Å of the covalent radii's sum that no third atom bridges at over 80°. Formation energies have the Fermi level at the method's own valence edge, and exchange atoms with H₂ molecules and O₂ molecules. They leave out what the glass itself gained, where undoing the defect shows a gain. An atom's spin or share is that in its Voronoi cell.", "charges_tried": ["+1", "0", "−1"], "site": "4 of 6", "place_angstrom": [9.38, 6.77, 5.74], "bonds_of_the_O_that_was_there_in_r2scan": "Al at 1.82, Al at 1.89, Al at 1.95 Å", "the_host_cells_atoms_by_number_of_bonds_in_r2scan": {"Al": {"4": 29, "5": 16, "6": 3}, "N": {"4": 16}, "O": {"2": 1, "3": 42, "4": 5}}, "structure_before_relaxing_made_from_the_r2scan_host": {"lattice_angstrom": [[10.867, 0.032, 0.323], [0.03, 10.801, -0.168], [0.323, -0.176, 10.201]], "positions_angstrom": {"Al1": [8.42, 8.91, 3.01], "Al2": [0.63, 2.0, 0.18], "Al3": [10.52, 3.15, 3.04], "Al4": [3.74, 2.81, 6.39], "Al5": [0.48, 2.15, 5.44], "Al6": [8.41, 2.18, 0.56], "Al7": [3.02, 9.29, 7.43], "Al8": [0.79, 8.42, 1.9], "Al9": [9.64, 0.37, 3.91], "Al10": [4.62, 0.62, 4.37], "Al11": [5.89, 6.24, 8.7], "Al12": [7.12, 0.66, 9.19], "Al13": [9.98, 8.2, 4.77], "Al14": [3.56, 6.54, 3.0], "Al15": [8.2, 8.59, 8.22], "Al16": [5.69, 3.24, 8.76], "Al17": [5.46, 9.63, 2.67], "Al18": [10.38, 7.27, 10.14], "Al19": [1.35, 10.23, -0.14], "Al20": [2.68, 3.59, 2.05], "Al21": [4.5, 5.79, 6.05], "Al22": [10.77, 0.24, 8.13], "Al23": [1.92, 7.55, 5.52], "Al24": [1.2, 6.35, 7.61], "Al25": [5.73, 9.75, 7.4], "Al26": [9.29, 10.25, 0.43], "Al27": [5.04, 4.09, 3.75], "Al28": [6.62, 2.37, 5.86], "Al29": [2.7, 4.02, 9.02], "Al30": [7.94, 3.29, 3.18], "Al31": [1.66, 10.26, 5.07], "Al32": [8.18, 10.51, 6.19], "Al33": [10.55, 4.17, 10.3], "Al34": [7.48, 7.21, 5.86], "Al35": [1.64, 0.78, 2.92], "Al36": [6.42, 7.04, 2.78], "Al37": [2.02, 4.36, 4.89], "Al38": [6.06, 8.9, 0.35], "Al39": [4.64, 8.32, 5.11], "Al40": [8.88, 5.59, 8.17], "Al41": [1.63, 6.01, 0.58], "Al42": [3.98, 1.18, 9.07], "Al43": [7.18, 4.75, 0.64], "Al44": [5.55, 2.03, 1.54], "Al45": [8.78, 2.62, 7.37], "Al46": [3.51, 8.38, 0.39], "Al47": [9.34, 6.14, 2.41], "Al48": [10.34, 5.14, 5.7], "N49": [0.23, 3.69, 4.44], "N50": [5.63, 1.62, 9.89], "N51": [10.05, 7.76, 2.96], "N52": [3.91, 2.9, 8.22], "N53": [7.1, 3.12, 1.54], "N54": [10.97, 0.22, 9.98], "N55": [10.61, 5.93, 0.98], "N56": [6.92, 8.76, 1.93], "N57": [2.43, 7.35, 1.59], "N58": [1.17, 5.76, 5.88], "N59": [7.54, 6.77, 7.94], "N60": [4.01, 4.24, 5.27], "N61": [8.91, 9.77, 4.66], "N62": [9.94, 2.92, 1.15], "N63": [0.44, 0.64, 4.34], "N64": [1.34, 2.36, 2.03], "O65": [7.81, 0.49, 0.48], "O66": [2.09, 2.67, 5.9], "O67": [2.11, 5.72, 8.95], "O68": [8.9, 4.61, 9.66], "O69": [4.2, 10.71, 7.72], "O70": [7.63, 6.11, 1.67], "O71": [6.78, 3.27, 7.34], "O72": [4.57, 9.62, 1.08], "O73": [3.02, 9.17, 5.45], "O74": [9.3, 10.03, 7.61], "O75": [10.4, 6.51, 8.54], "O76": [9.11, 2.01, 3.49], "O77": [2.49, 4.97, 3.18], "O78": [5.52, 0.72, 2.81], "O79": [7.65, 7.43, 4.01], "O80": [5.82, 6.76, 5.47], "O81": [5.45, 9.88, 4.54], "O82": [2.95, 9.04, 9.32], "O83": [6.18, 4.7, 9.68], "O84": [9.08, 8.48, 9.84], "O85": [1.08, 3.29, 9.18], "O86": [6.74, 9.51, 9.01], "O87": [9.31, 4.34, 6.97], "O88": [0.32, 8.61, 0.16], "O89": [7.3, 8.9, 6.58], "O90": [1.45, 10.5, 6.86], "O91": [1.86, 7.89, 7.26], "O92": [5.19, 5.62, 2.85], "O93": [9.16, 4.6, 3.26], "O94": [9.42, 10.27, 2.18], "O95": [5.35, 7.35, 9.99], "O96": [3.42, 6.83, 4.88], "O97": [2.98, 11.21, 3.88], "O98": [8.21, 1.59, 5.94], "O99": [1.47, 10.12, 1.73], "O100": [6.74, 0.4, 7.42], "O101": [2.67, 4.52, 0.56], "O102": [4.75, 7.98, 3.2], "O103": [4.67, 8.42, 7.0], "O104": [4.6, 5.6, 7.75], "O105": [4.98, 1.72, 5.66], "O106": [6.62, 3.4, 4.35], "O107": [4.33, 3.03, 2.46], "O108": [2.53, 0.9, 10.01], "O109": [0.8, 8.6, 4.63], "O110": [8.37, 2.02, 8.99], "O111": [10.42, 1.8, 7.26], "H112": [9.38, 6.77, 5.74]}}, "gap_in_hse06_ev": 4.61, "gap_in_r2scan_ev": 3.72, "levels": [{"charges": "+1/0", "above_valence_edge_in_hse06_ev": 3.84, "below_conduction_edge_in_hse06_ev": 0.76, "above_valence_edge_in_r2scan_ev": 3.14, "notes_on_hse06": ["Here the spin changes on the atoms beside the H, and hardly on the H itself."]}, {"charges": "0/−1", "above_valence_edge_in_hse06_ev": 3.56, "below_conduction_edge_in_hse06_ev": 1.04, "above_valence_edge_in_r2scan_ev": 2.97, "notes_on_hse06": ["Here the spin changes on the atoms beside the H, and hardly on the H itself."]}, {"charges": "+1/−1", "above_valence_edge_in_hse06_ev": 3.7, "below_conduction_edge_in_hse06_ev": 0.9, "above_valence_edge_in_r2scan_ev": 3.06}], "vertical_levels": [{"from_charge": "0", "to_charge": "+1", "above_valence_edge_in_hse06_ev": 1.97, "below_conduction_edge_in_hse06_ev": 2.64}], "u_by_charge_in_hse06_ev": {"0": -0.28}, "states_in_hse06": [{"charge": "+1", "unpaired_electrons": 0, "lowest_of_the_charges_tried_at_fermi_levels": "below 3.70 eV", "formation_energy_in_hse06_ev": 2.59, "formation_energy_in_r2scan_ev": 3.47, "correction_included_in_hse06_ev": 0.14, "bonds_of_the_added_H": "Al at 1.68 Å", "other_minima": [{"uncorrected_energy_over_this_in_hse06_ev": 0.2, "unpaired_electrons": 0}], "unpaired_electrons_tried_in_either_method": [0], "starts": {"HSE06": 2, "r²SCAN": 8}, "largest_force_ev_per_angstrom": 0.017, "relaxed_positions_of_atoms_that_moved_over_0.15_angstrom": {"Al3": [10.71, 2.9, 2.99], "Al13": [9.95, 8.37, 4.8], "Al24": [1.11, 6.28, 7.5], "Al30": [8.03, 3.41, 3.27], "Al34": [7.32, 7.33, 5.9], "Al48": [10.28, 4.84, 5.36], "N49": [0.4, 3.5, 4.31], "N58": [0.96, 5.76, 5.71], "N64": [1.46, 2.26, 1.94], "O70": [7.7, 6.03, 1.79], "O87": [9.28, 4.36, 6.82], "O93": [9.16, 4.85, 3.75], "H112": [9.37, 7.31, 5.96]}}, {"charge": "0", "unpaired_electrons": 1, "carriers": "on or beside the defect", "formation_energy_in_hse06_ev": 6.43, "formation_energy_in_r2scan_ev": 6.61, "bonds_of_the_added_H": "Al at 1.63, Al at 1.85 Å", "atoms_with_most_spin": [{"atom": "Al13", "spin": 0.26, "from_the_added_atom_angstrom": 1.9, "bonds": "O at 1.75, H at 1.85, N at 1.93, N at 2.00, O at 2.11 Å"}, {"atom": "Al34", "spin": 0.19, "from_the_added_atom_angstrom": 2.7, "bonds": "O at 1.73, O at 1.79, O at 1.87, N at 2.02 Å"}, {"atom": "H112", "spin": 0.12}], "unpaired_electrons_tried_in_either_method": [1], "starts": {"HSE06": 1, "r²SCAN": 15}, "largest_force_ev_per_angstrom": 0.025, "relaxed_positions_of_atoms_that_moved_over_0.15_angstrom": {"Al5": [0.6, 2.03, 5.46], "Al7": [2.92, 9.31, 7.57], "Al10": [4.69, 0.76, 4.27], "Al13": [9.59, 8.05, 4.87], "Al23": [1.79, 7.44, 5.45], "Al25": [5.61, 9.85, 7.36], "Al31": [1.22, 9.97, 5.19], "Al34": [7.25, 7.35, 5.96], "Al39": [4.39, 8.41, 4.96], "Al48": [10.47, 4.92, 5.67], "N49": [0.35, 3.53, 4.42], "N61": [8.74, 9.84, 4.61], "O73": [2.67, 9.07, 4.88], "O78": [5.69, 0.74, 2.77], "O79": [7.74, 7.35, 4.15], "O80": [5.68, 6.89, 5.42], "O81": [5.28, 9.93, 4.46], "O89": [7.1, 9.01, 6.6], "O90": [1.4, 10.37, 6.93], "O97": [3.13, 11.66, 3.64], "O103": [4.43, 8.65, 6.78], "O109": [0.34, 8.4, 5.09], "H112": [9.63, 6.24, 5.23]}}, {"charge": "−1", "unpaired_electrons": 0, "carriers": "on or beside the defect", "lowest_of_the_charges_tried_at_fermi_levels": "above 3.70 eV", "formation_energy_in_hse06_ev": 10.0, "formation_energy_in_r2scan_ev": 9.58, "correction_included_in_hse06_ev": 0.23, "bonds_of_the_added_H": "Al at 1.73, Al at 1.78 Å", "shortest_new_or_shortened_unbridged_contacts_between_the_films_cations": ["Al13–Al48 at 2.60 Å"], "other_minima": [{"uncorrected_energy_over_this_in_hse06_ev": 0.24, "unpaired_electrons": 0}], "unpaired_electrons_tried_in_either_method": [0, 2], "starts": {"HSE06": 2, "r²SCAN": 24}, "largest_force_ev_per_angstrom": 0.037, "relaxed_positions_of_atoms_that_moved_over_0.15_angstrom": {"Al5": [0.59, 2.05, 5.44], "Al7": [2.91, 9.31, 7.54], "Al10": [4.69, 0.77, 4.26], "Al13": [9.76, 7.44, 4.82], "Al23": [1.81, 7.42, 5.45], "Al25": [5.6, 9.85, 7.36], "Al31": [1.16, 9.92, 5.17], "Al32": [8.04, 10.61, 6.16], "Al34": [7.3, 7.38, 5.97], "Al39": [4.39, 8.43, 4.97], "Al48": [10.43, 5.04, 5.58], "N49": [0.33, 3.55, 4.41], "N58": [1.27, 5.61, 5.95], "N61": [8.57, 10.0, 4.57], "O71": [6.72, 3.41, 7.35], "O73": [2.67, 9.09, 4.93], "O74": [9.17, 10.14, 7.61], "O78": [5.7, 0.74, 2.77], "O79": [7.8, 7.29, 4.19], "O80": [5.71, 6.91, 5.42], "O81": [5.26, 9.95, 4.47], "O89": [7.07, 9.03, 6.62], "O90": [1.35, 10.33, 6.92], "O93": [9.24, 4.52, 3.15], "O97": [3.14, 11.69, 3.61], "O103": [4.43, 8.64, 6.79], "O109": [0.35, 8.33, 4.97], "H112": [8.99, 7.82, 6.32]}}]}